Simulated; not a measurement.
{"formula": "La2Mg16Zn", "space_group": "R3m", "property": "relaxed structure and formation energy", "method": {"name": "r²SCAN", "program": "dft", "known_error": "On alloys and other crystals with few anions or none in our tests, it missed measured formation enthalpies by 0.05 eV per atom and volumes by 1.5% on average. Its competing phases and elements may have used any of our builds. Put on one zero, their energies agreed within 0.13 meV per atom in nine of ten, but about one magnetic run in fifty ended in another state."}, "notes": ["A learned potential took the relaxation's first steps, and DFT finished it. No distortion of lower symmetry was looked for, except any that an order of spins or orbitals brings, so the crystal may be unstable against one.", "The hull is built from a list of measured and predicted phases of these elements, in the same method. Most of those were relaxed by a learned potential and then loosely by DFT, which in a few left the potential's cell as it was.", "The states at the Fermi level are averaged over about 0.1 eV.", "A label such as La1 counts that element's sites, in the structure's order.", "The formation energy is relative to double hcp La, hcp Mg and hcp Zn.", "Our list of phases has no other structure of this formula, so none was compared."], "values": {"formation_energy_eV_per_atom": -0.085, "energy_above_hull_meV_per_atom": 24, "cohesive_energy_eV_per_atom": 2.02, "band_gap_eV": 0.0, "states_at_fermi_level_per_eV_per_atom": 0.4, "unenhanced_sommerfeld_coefficient_mJ_per_K2_per_mol_of_atoms": 0.95, "density_g_per_cm3": 2.64, "volume_Å3_per_atom": 24.22, "magnetic_order": "none", "dimensions_of_bonding": 3, "is_polar": true, "nearest_neighbours_Å": {"Mg–Zn": 2.93, "Mg–Mg": 2.95, "La–Zn": 3.35, "La–Mg": 3.61}, "neighbours": {"La1": "1 Zn at 3.35 Å and 18 Mg at 3.61 to 4.05 Å", "La2": "19 Mg at 3.61 to 4.04 Å", "Mg1": "1 Zn at 2.93 Å, 12 Mg (3 at 3.26, 3 at 3.31 and 6 at 3.33 Å) and 1 La at 3.70 Å", "Mg2": "9 Mg at 2.95 to 3.31 Å and 3 La (1 at 3.75, 1 at 3.79 and 1 at 4.04 Å) [distorted icosahedron]", "Mg3": "9 Mg at 2.96 to 3.26 Å, 1 Zn at 3.04 Å and 2 La at 3.80 and 3.90 Å [icosahedron]", "Mg4": "8 Mg at 2.95 to 3.14 Å, 1 Zn at 3.19 Å and 3 La (1 at 3.75, 1 at 3.77 and 1 at 4.05 Å)", "Mg5": "9 Mg at 2.96 to 3.33 Å, 1 Zn at 3.46 Å and 2 La at 3.61 Å", "Zn": "13 Mg at 2.93 to 3.46 Å and 1 La at 3.35 Å"}, "lowest_mixture_of_other_formulas": [{"formula": "La2Mg17", "space_group": "P6_3/mmc", "share_of_atoms": 0.845, "formation_energy_eV_per_atom": -0.093, "structure_is_from": "the Materials Project"}, {"formula": "LaMg8Zn4", "space_group": "I4/mmm", "share_of_atoms": 0.13, "formation_energy_eV_per_atom": -0.171, "structure_is_from": "Alexandria"}, {"formula": "LaMgZn2", "space_group": "Fm-3m", "share_of_atoms": 0.025, "formation_energy_eV_per_atom": -0.341, "structure_is_from": "the Materials Project"}], "energy_above_that_mixture_meV_per_atom": 24}, "structure": {"cell": {"a": 10.252, "c": 15.163}, "sites": [["La", "3a", 0, 0, 0], ["La", "3a", 0, 0, 0.3422], ["Mg", "3a", 0, 0, 0.586], ["Mg", "9b", 0.165, 0.835, 0.1584], ["Mg", "9b", 0.17, 0.83, 0.5051], ["Mg", "9b", 0.1687, 0.8313, 0.8516], ["Mg", "18c", 0.0002, 0.2984, 0.672], ["Zn", "3a", 0, 0, 0.7791]], "relaxed_in": "r²SCAN", "before_relaxation": {"source": "a calculated one from the Alexandria database", "space_group": "R3m", "cell": {"a": 10.274, "c": 15.185}, "sites": [["La", "3a", 0, 0, 0], ["La", "3a", 0, 0, 0.3438], ["Mg", "3a", 0, 0, 0.5866], ["Mg", "9b", 0.1644, 0.8356, 0.1591], ["Mg", "9b", 0.1693, 0.8307, 0.5059], ["Mg", "9b", 0.1695, 0.8305, 0.8531], ["Mg", "18c", 0.0001, 0.2994, 0.6729], ["Zn", "3a", 0, 0, 0.7803]]}}, "notes_on_the_results": {"notes": ["The relaxed crystal is itself among the listed phases, one from Alexandria.", "No moments survive from a start with parallel spins."]}, "run_times": {"relaxation_and_ground_state": ["The learned potential PET-MAD, first guess at the structure, which DFT may not use (19 atoms): 15 s on 4 vCPUs (AMD EPYC).", "r²SCAN single point, 2 runs (19 atoms): 18 s (80 k-points, light settings) and 19 s (3×3×3 k-mesh, spin-polarised) on 4 vCPUs (AMD EPYC).", "r²SCAN single point, 2 runs (19 atoms): 11 s (80 k-points, spin-polarised, light settings) and 14 s (200 k-points) on 16 vCPUs (AMD EPYC).", "r²SCAN relaxation (19 atoms, 108 k-points, 4 steps): 15 s on 16 vCPUs (AMD EPYC).", "r²SCAN single point with band energies (19 atoms, 108 k-points, bands at 69 k-points): 14 s on 16 vCPUs (AMD EPYC).", "Together these used 18 vCPU-minutes."]}}